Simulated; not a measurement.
{"formula": "Ag3AuS2", "space_group": "I4_132", "property": "spin–orbit splittings at the band edges", "method": {"name": "r²SCAN with spin–orbit coupling", "program": "dft", "known_error": "In our tests on 11 semiconductors with no atom heavier than tellurium, r²SCAN's split-off energies were typically 5% under the measured ones (in Carrier and Wei, arXiv:cond-mat/0403409), while its gaps are usually too narrow, and its spin splittings have had only one test against measurement (Sakano et al., arXiv:1205.3005)."}, "notes": ["The bands, and so the gap, were made self-consistent with spin–orbit coupling, with no atom moved.", "Coordinates of k are in the reciprocal axes of the conventional cell.", "The remaining notes are on the crystal's structure and ground state.", "r²SCAN puts Cu's and Ag's filled d levels too high, so such a compound's gap is typically 0.6 to 1.1 eV too narrow, and can close."], "caution": "Some of these results are doubtful; see the notes after them.", "structure": {"cell": {"a": 9.775}, "sites": [["Ag", "24f", 0.3842, 0, 0.25], ["Au", "8a", 0.125, 0.125, 0.125], ["S", "16e", 0.2639, 0.2639, 0.2639]], "relaxed_in": "r²SCAN", "starting_structure": "a calculated one from the Open Quantum Materials Database"}, "values": {"r²SCAN_gap_without_the_coupling_eV": 0.56, "r²SCAN_gap_with_the_coupling_eV": 0.58, "valence_top_at": "near k = (0.04, 0, 0)", "conduction_bottom_at": "Γ", "valence_spin_splitting_meV": 8, "conduction_spin_splitting_meV": 0, "conduction_spin_splitting_coefficient_α_eV_Å": 0.07}, "ground_state": {"method": "r²SCAN", "program": "dft", "energy_above_hull_meV_per_atom": 6, "magnetic_order": "none"}, "notes_on_the_results": {"notes": ["r²SCAN's gap with the coupling, 0.58 eV, is well under HSE06's with spin–orbit coupling, 1.16, which can make the spin splittings many times too large.", "Without the coupling, neither edge is a threefold level that lies clear of the other bands, so no split-off energy is given.", "Spins at the valence edge: the band's two branches lie 8.0 meV apart. The edge lies 0.027 Å⁻¹ from Γ, where time reversal makes them meet, and 2.7 meV higher than the band there. At Γ the level is fourfold, or nearly, so no one linear coefficient describes it. In the directions that were tried, a step of 0.004 Å⁻¹ parts the two levels nearest the gap as an α of up to 0.06 eV Å would, which doesn't count.", "Spins at the conduction edge: the band's two branches lie within 1 meV of each other. Near Γ they part by 2αk, with a linear coefficient α of 0.07 eV Å in every direction. The spins point towards the point or away from it, in a radial pattern. Their component along any one axis makes up at most 33% of their squared length, with each direction of k weighted by its splitting squared. Rashba's pattern makes up 0% of the spins' squared length, with the same weights.", "The remaining notes are on the crystal's structure and ground state.", "Learned potentials relaxed some other structures of this formula and put them higher, and DFT didn't calculate them, so one may still be lower."]}, "run_times": {"this_property": ["r²SCAN+SOC single point with band energies (24 atoms, 32 k-points, with a search for the band edges over many further k-points): 2.2 min on 16 vCPUs (Intel Xeon)."]}}